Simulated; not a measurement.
{"material": "amorphous Mg₀.₉Al₀.₁O₀.₆₄N₀.₂₇ on 4H-SiC", "family": "amorphous insulators on GaN and silicon carbide", "design": {"channel": "4H-SiC", "host": "Mg", "guest": "Al", "share": 0.1, "nitrogen": 0.3}, "what": "one periodic stack of amorphous Mg₀.₉Al₀.₁O₀.₆₄N₀.₂₇ and 4H-SiC(0001), with two interfaces", "formula": "Al7Mg63C120H24N23O51Si120", "method": "Quenched from the melt with the learned potential PET-MAD, and partly relaxed in r²SCAN with the channel's inner planes held. The barriers use this stack's line-up, HSE06 edges for the channel, and dielectric-dependent PBE0 edges for the vibrating glass. The channel is two mirrored halves, whose backs are capped with hydrogen and face each other across a gap.", "check_against_measurements": {"summary": "Barriers for holes were compared with 18 photoemission values from three groups, mostly of simple oxides on GaN. A change of insulator within one group's values was 0.63 eV off, against 1.03 eV for predicting no change, but among the metal oxides alone it was hardly better than predicting no change. Barriers for electrons failed the same check (1.6 eV off, no better than no change), and oxynitrides, the interface's own dipole and the other properties are unchecked.", "properties": {"barrier for holes": {"bar": "missed, with an error in a change of 0.63 eV, where 0.5 was allowed and predicting no change gives 1.03", "least_change_taken_as_resolved": "0.65 eV"}}, "failed": {"barrier for electrons": "an error in a change of 1.63 eV, against a bar of 0.50 and 1.60 for predicting no change"}}, "known_limit": "Against 12 measured cases on GaN and SiC, ten of this method's conduction edges were within about 0.8 eV, as often high as low. MgO's was about 3 eV too low, and that of an oxide of Al and Ti 1.5 eV too high. So a change in the barrier for electrons between insulators was no better than predicting none.", "caveats": ["By our own rule, a cell is partly crystallised if its cations' strongest Bragg peak is over half a perfect crystal's. Glassy ones have 0.15 to 0.4 of it, and some lie between.", "The hybrid's gaps of these glasses can miss those of real films by about 2 eV either way. Silica's is 9.9 eV against a measured 8.9 (Afanas'ev and Stesmans, 2000), and MgO's barriers on GaN are 2.3 eV for holes and 0.1 for electrons, against a measured 1.2 and 2.8 (Supardan and colleagues, 2019)."], "why_null": "On GaN, this method put the conduction edge about 3 eV too low for MgO, and 1.5 eV too high for an oxide of Al and Ti, so it gives no barrier for electrons for insulators like those.", "quench_ps": 13.8, "partly_crystallised": false, "strongest_bragg_peak_of_the_cations": 0.305, "barriers_ev": {"electrons": null, "holes": 0.87}, "r2scan_gap_at_one_k_point_ev": 0.977, "largest_force_left_ev_angstrom": 0.068, "structure_from_learned_potential": {"lattice_angstrom": [[9.228, 5.328, 0.0], [-9.228, 5.328, 0.0], [0.0, 0.0, 47.484]], "sites_fractional": [["Si", 0.0005, 0.5035, 0.5772], ["Si", 0.1757, 0.8448, 0.5784], ["Si", 0.0064, 0.0055, 0.5803], ["Si", 0.1642, 0.3357, 0.5773], ["Si", 0.3349, 0.6699, 0.5692], ["Si", 0.337, 0.1726, 0.5764], ["Si", 0.4995, 0.5011, 0.5759], ["Si", 0.6683, 0.8368, 0.5764], ["Si", 0.5022, 0.0072, 0.5793], ["Si", 0.6716, 0.3475, 0.579], ["Si", 0.8405, 0.6751, 0.5769], ["Si", 0.836, 0.1732, 0.5771], ["C", 0.1688, 0.6727, 0.5647], ["C", 0.3381, 0.0058, 0.5638], ["C", 0.1688, 0.1714, 0.5642], ["C", 0.3323, 0.5018, 0.5633], ["C", 0.5022, 0.8385, 0.5641], ["C", 0.5019, 0.3374, 0.5632], ["C", 0.6693, 0.6705, 0.564], ["C", 0.8362, 0.0038, 0.5649], ["C", 0.6686, 0.1729, 0.565], ["C", 0.8386, 0.5084, 0.5635], ["C", 0.0071, 0.8405, 0.5646], ["C", 0.0011, 0.338, 0.5635], ["Si", 0.1658, 0.6677, 0.5235], ["Si", 0.3342, 0.0015, 0.5242], ["Si", 0.1663, 0.1667, 0.5245], ["Si", 0.3328, 0.4991, 0.5231], ["Si", 0.5012, 0.8354, 0.5234], ["Si", 0.5007, 0.3335, 0.524], ["Si", 0.6679, 0.6672, 0.5241], ["Si", 0.8345, 0.0007, 0.5247], ["Si", 0.6666, 0.1681, 0.5249], ["Si", 0.8337, 0.5008, 0.5242], ["Si", 0.0015, 0.8352, 0.5247], ["Si", 0.9993, 0.3334, 0.524], ["C", 0.1667, 0.5, 0.511], ["C", 0.3333, 0.8333, 0.511], ["C", 0.1667, 1.0, 0.511], ["C", 0.3333, 0.3333, 0.511], ["C", 0.5, 0.6667, 0.511], ["C", 0.5, 0.1667, 0.511], ["C", 0.6667, 0.5, 0.511], ["C", 0.8333, 0.8333, 0.511], ["C", 0.6667, 1.0, 0.511], ["C", 0.8333, 0.3333, 0.511], ["C", 0.0, 0.6667, 0.511], ["C", 0.0, 0.1667, 0.511], ["Si", 0.1667, 0.5, 0.4711], ["Si", 0.3333, 0.8333, 0.4711], ["Si", 0.1667, 1.0, 0.4711], ["Si", 0.3333, 0.3333, 0.4711], ["Si", 0.5, 0.6667, 0.4711], ["Si", 0.5, 0.1667, 0.4711], ["Si", 0.6667, 0.5, 0.4711], ["Si", 0.8333, 0.8333, 0.4711], ["Si", 0.6667, 1.0, 0.4711], ["Si", 0.8333, 0.3333, 0.4711], ["Si", 0.0, 0.6667, 0.4711], ["Si", 0.0, 0.1667, 0.4711], ["C", 0.1667, 0.6667, 0.4578], ["C", 0.3333, 0.0, 0.4578], ["C", 0.1667, 0.1667, 0.4578], ["C", 0.3333, 0.5, 0.4578], ["C", 0.5, 0.8333, 0.4578], ["C", 0.5, 0.3333, 0.4578], ["C", 0.6667, 0.6667, 0.4578], ["C", 0.8333, 0.0, 0.4578], ["C", 0.6667, 0.1667, 0.4578], ["C", 0.8333, 0.5, 0.4578], ["C", 0.0, 0.8333, 0.4578], ["C", 0.0, 0.3333, 0.4578], ["Si", 0.1667, 0.6667, 0.418], ["Si", 0.3333, 0.0, 0.418], ["Si", 0.1667, 0.1667, 0.418], ["Si", 0.3333, 0.5, 0.418], ["Si", 0.5, 0.8333, 0.418], ["Si", 0.5, 0.3333, 0.418], ["Si", 0.6667, 0.6667, 0.418], ["Si", 0.8333, 0.0, 0.418], ["Si", 0.6667, 0.1667, 0.418], ["Si", 0.8333, 0.5, 0.418], ["Si", 0.0, 0.8333, 0.418], ["Si", 0.0, 0.3333, 0.418], ["C", 1.0, 0.5, 0.4049], ["C", 0.1667, 0.8333, 0.4049], ["C", 0.0, 0.0, 0.4049], ["C", 0.1667, 0.3333, 0.4049], ["C", 0.3333, 0.6667, 0.4049], ["C", 0.3333, 0.1667, 0.4049], ["C", 0.5, 0.5, 0.4049], ["C", 0.6667, 0.8333, 0.4049], ["C", 0.5, 1.0, 0.4049], ["C", 0.6667, 0.3333, 0.4049], ["C", 0.8333, 0.6667, 0.4049], ["C", 0.8333, 0.1667, 0.4049], ["Si", 1.0, 0.5, 0.365], ["Si", 0.1667, 0.8333, 0.365], ["Si", 0.0, 0.0, 0.365], ["Si", 0.1667, 0.3333, 0.365], ["Si", 0.3333, 0.6667, 0.365], ["Si", 0.3333, 0.1667, 0.365], ["Si", 0.5, 0.5, 0.365], ["Si", 0.6667, 0.8333, 0.365], ["Si", 0.5, 1.0, 0.365], ["Si", 0.6667, 0.3333, 0.365], ["Si", 0.8333, 0.6667, 0.365], ["Si", 0.8333, 0.1667, 0.365], ["C", 0.1667, 0.6667, 0.3517], ["C", 0.3333, 0.0, 0.3517], ["C", 0.1667, 0.1667, 0.3517], ["C", 0.3333, 0.5, 0.3517], ["C", 0.5, 0.8333, 0.3517], ["C", 0.5, 0.3333, 0.3517], ["C", 0.6667, 0.6667, 0.3517], ["C", 0.8333, 0.0, 0.3517], ["C", 0.6667, 0.1667, 0.3517], ["C", 0.8333, 0.5, 0.3517], ["C", 0.0, 0.8333, 0.3517], ["C", 0.0, 0.3333, 0.3517], ["H", 0.1667, 0.6667, 0.3292], ["H", 0.3333, 0.0, 0.3292], ["H", 0.1667, 0.1667, 0.3292], ["H", 0.3333, 0.5, 0.3292], ["H", 0.5, 0.8333, 0.3292], ["H", 0.5, 0.3333, 0.3292], ["H", 0.6667, 0.6667, 0.3292], ["H", 0.8333, 0.0, 0.3292], ["H", 0.6667, 0.1667, 0.3292], ["H", 0.8333, 0.5, 0.3292], ["H", 0.0, 0.8333, 0.3292], ["H", 0.0, 0.3333, 0.3292], ["Si", 0.9907, 0.4967, 0.0005], ["Si", 0.1666, 0.8361, 0.0], ["Si", 0.9976, 0.0005, 0.9969], ["Si", 0.1594, 0.3346, 0.9989], ["Si", 0.327, 0.6636, 0.9991], ["Si", 0.3316, 0.1663, 0.9997], ["Si", 0.4943, 0.4964, 0.0012], ["Si", 0.6587, 0.8285, 0.9971], ["Si", 0.4964, 0.9976, 0.9986], ["Si", 0.668, 0.3344, 0.9993], ["Si", 0.8317, 0.6683, 0.9984], ["Si", 0.829, 0.1633, 0.0016], ["C", 0.1615, 0.6645, 0.0125], ["C", 0.3325, 0.9988, 0.0136], ["C", 0.1628, 0.1676, 0.0129], ["C", 0.3285, 0.4998, 0.0134], ["C", 0.4944, 0.8305, 0.0124], ["C", 0.5004, 0.3329, 0.0137], ["C", 0.6627, 0.6658, 0.013], ["C", 0.8283, 0.9948, 0.0126], ["C", 0.6614, 0.1643, 0.013], ["C", 0.8299, 0.5004, 0.0138], ["C", 0.9998, 0.8354, 0.0127], ["C", 0.9943, 0.3331, 0.0143], ["Si", 0.1658, 0.6663, 0.0527], ["Si", 0.3332, 0.9998, 0.0528], ["Si", 0.1656, 0.1665, 0.0522], ["Si", 0.3325, 0.5, 0.0528], ["Si", 0.4992, 0.8326, 0.0523], ["Si", 0.5004, 0.3333, 0.0529], ["Si", 0.6664, 0.6671, 0.0524], ["Si", 0.8327, 0.999, 0.0523], ["Si", 0.6657, 0.1661, 0.0528], ["Si", 0.8325, 0.5002, 0.0529], ["Si", 0.0002, 0.8344, 0.0523], ["Si", 0.9988, 0.3328, 0.0533], ["C", 0.1667, 0.5, 0.0662], ["C", 0.3333, 0.8333, 0.0662], ["C", 0.1667, 1.0, 0.0662], ["C", 0.3333, 0.3333, 0.0662], ["C", 0.5, 0.6667, 0.0662], ["C", 0.5, 0.1667, 0.0662], ["C", 0.6667, 0.5, 0.0662], ["C", 0.8333, 0.8333, 0.0662], ["C", 0.6667, 1.0, 0.0662], ["C", 0.8333, 0.3333, 0.0662], ["C", 0.0, 0.6667, 0.0662], ["C", 0.0, 0.1667, 0.0662], ["Si", 0.1667, 0.5, 0.1061], ["Si", 0.3333, 0.8333, 0.1061], ["Si", 0.1667, 1.0, 0.1061], ["Si", 0.3333, 0.3333, 0.1061], ["Si", 0.5, 0.6667, 0.1061], ["Si", 0.5, 0.1667, 0.1061], ["Si", 0.6667, 0.5, 0.1061], ["Si", 0.8333, 0.8333, 0.1061], ["Si", 0.6667, 1.0, 0.1061], ["Si", 0.8333, 0.3333, 0.1061], ["Si", 0.0, 0.6667, 0.1061], ["Si", 0.0, 0.1667, 0.1061], ["C", 0.1667, 0.6667, 0.1193], ["C", 0.3333, 0.0, 0.1193], ["C", 0.1667, 0.1667, 0.1193], ["C", 0.3333, 0.5, 0.1193], ["C", 0.5, 0.8333, 0.1193], ["C", 0.5, 0.3333, 0.1193], ["C", 0.6667, 0.6667, 0.1193], ["C", 0.8333, 0.0, 0.1193], ["C", 0.6667, 0.1667, 0.1193], ["C", 0.8333, 0.5, 0.1193], ["C", 0.0, 0.8333, 0.1193], ["C", 0.0, 0.3333, 0.1193], ["Si", 0.1667, 0.6667, 0.1591], ["Si", 0.3333, 0.0, 0.1591], ["Si", 0.1667, 0.1667, 0.1591], ["Si", 0.3333, 0.5, 0.1591], ["Si", 0.5, 0.8333, 0.1591], ["Si", 0.5, 0.3333, 0.1591], ["Si", 0.6667, 0.6667, 0.1591], ["Si", 0.8333, 0.0, 0.1591], ["Si", 0.6667, 0.1667, 0.1591], ["Si", 0.8333, 0.5, 0.1591], ["Si", 0.0, 0.8333, 0.1591], ["Si", 0.0, 0.3333, 0.1591], ["C", 1.0, 0.5, 0.1722], ["C", 0.1667, 0.8333, 0.1722], ["C", 0.0, 0.0, 0.1722], ["C", 0.1667, 0.3333, 0.1722], ["C", 0.3333, 0.6667, 0.1722], ["C", 0.3333, 0.1667, 0.1722], ["C", 0.5, 0.5, 0.1722], ["C", 0.6667, 0.8333, 0.1722], ["C", 0.5, 1.0, 0.1722], ["C", 0.6667, 0.3333, 0.1722], ["C", 0.8333, 0.6667, 0.1722], ["C", 0.8333, 0.1667, 0.1722], ["Si", 1.0, 0.5, 0.2121], ["Si", 0.1667, 0.8333, 0.2121], ["Si", 0.0, 0.0, 0.2121], ["Si", 0.1667, 0.3333, 0.2121], ["Si", 0.3333, 0.6667, 0.2121], ["Si", 0.3333, 0.1667, 0.2121], ["Si", 0.5, 0.5, 0.2121], ["Si", 0.6667, 0.8333, 0.2121], ["Si", 0.5, 1.0, 0.2121], ["Si", 0.6667, 0.3333, 0.2121], ["Si", 0.8333, 0.6667, 0.2121], ["Si", 0.8333, 0.1667, 0.2121], ["C", 0.1667, 0.6667, 0.2254], ["C", 0.3333, 0.0, 0.2254], ["C", 0.1667, 0.1667, 0.2254], ["C", 0.3333, 0.5, 0.2254], ["C", 0.5, 0.8333, 0.2254], ["C", 0.5, 0.3333, 0.2254], ["C", 0.6667, 0.6667, 0.2254], ["C", 0.8333, 0.0, 0.2254], ["C", 0.6667, 0.1667, 0.2254], ["C", 0.8333, 0.5, 0.2254], ["C", 0.0, 0.8333, 0.2254], ["C", 0.0, 0.3333, 0.2254], ["H", 0.1667, 0.6667, 0.2479], ["H", 0.3333, 0.0, 0.2479], ["H", 0.1667, 0.1667, 0.2479], ["H", 0.3333, 0.5, 0.2479], ["H", 0.5, 0.8333, 0.2479], ["H", 0.5, 0.3333, 0.2479], ["H", 0.6667, 0.6667, 0.2479], ["H", 0.8333, 0.0, 0.2479], ["H", 0.6667, 0.1667, 0.2479], ["H", 0.8333, 0.5, 0.2479], ["H", 0.0, 0.8333, 0.2479], ["H", 0.0, 0.3333, 0.2479], ["Mg", 0.1368, 0.654, 0.9461], ["N", 0.1676, 0.3238, 0.7561], ["Mg", 0.51, 0.3245, 0.9475], ["O", 0.2767, 0.8633, 0.7164], ["Mg", 0.6007, 0.1597, 0.7905], ["Mg", 0.0319, 0.845, 0.6362], ["O", 0.9656, 0.0761, 0.8657], ["O", 0.2557, 0.2868, 0.9154], ["Mg", 0.4354, 0.3704, 0.8326], ["O", 0.3577, 0.9778, 0.8484], ["Al", 0.0502, 0.4736, 0.8433], ["Mg", 0.5553, 0.995, 0.843], ["Mg", 0.3271, 0.4842, 0.9431], ["O", 0.2186, 0.6468, 0.8437], ["Mg", 0.5066, 0.4229, 0.6955], ["O", 0.9447, 0.1889, 0.7155], ["Mg", 0.6559, 0.6585, 0.6272], ["O", 0.6854, 0.1572, 0.8689], ["Mg", 0.1837, 0.1938, 0.6325], ["N", 0.8341, 0.6713, 0.9637], ["Mg", 0.3416, 0.9972, 0.8881], ["Mg", 0.3528, 0.5338, 0.6716], ["Al", 0.641, 0.2454, 0.682], ["Mg", 0.818, 0.0036, 0.9483], ["Mg", 0.5802, 0.2036, 0.7349], ["Mg", 0.9632, 0.8038, 0.8041], ["Mg", 0.1892, 0.8058, 0.8336], ["N", 0.4978, 0.0042, 0.6152], ["O", 0.7438, 0.7276, 0.7146], ["O", 0.979, 0.4887, 0.9654], ["O", 0.5938, 0.082, 0.7037], ["O", 0.4938, 0.9905, 0.9641], ["O", 0.846, 0.6881, 0.6119], ["N", 0.5924, 0.5773, 0.6649], ["O", 0.5662, 0.4833, 0.7533], ["Mg", 0.8066, 0.6171, 0.8488], ["O", 0.0728, 0.9537, 0.728], ["O", 0.2895, 0.2799, 0.8634], ["Mg", 0.005, 0.7766, 0.8875], ["O", 0.338, 0.1716, 0.6115], ["Mg", 0.6316, 0.7705, 0.6852], ["O", 0.3847, 0.5109, 0.7155], ["N", 0.8794, 0.4692, 0.836], ["N", 0.4276, 0.5294, 0.8045], ["N", 0.7577, 0.2975, 0.7642], ["Mg", 0.8793, 0.1912, 0.8817], ["Al", 0.4478, 0.8825, 0.7058], ["N", 0.6477, 0.8247, 0.9613], ["N", 0.146, 0.3441, 0.9639], ["Mg", 0.4516, 0.3266, 0.8935], ["Mg", 0.8361, 0.0046, 0.6286], ["Mg", 0.7545, 0.4842, 0.7439], ["O", 0.5493, 0.8331, 0.7301], ["O", 0.8521, 0.9541, 0.7644], ["N", 0.9827, 0.6733, 0.6685], ["O", 0.2778, 0.689, 0.7706], ["O", 0.0069, 0.5093, 0.6114], ["Mg", 0.6744, 0.1964, 0.629], ["O", 0.5989, 0.8417, 0.8562], ["Mg", 0.8085, 0.8793, 0.8573], ["Mg", 0.7837, 0.1039, 0.6902], ["N", 0.4203, 0.5998, 0.9055], ["Mg", 0.608, 0.6043, 0.8904], ["N", 0.4161, 0.7667, 0.6737], ["N", 0.2005, 0.8846, 0.7911], ["O", 0.6214, 0.4818, 0.92], ["Mg", 0.5605, 0.6524, 0.7358], ["O", 0.4511, 0.0505, 0.7607], ["Mg", 0.3162, 0.0835, 0.8155], ["Mg", 0.0084, 0.834, 0.9449], ["Al", 0.2357, 0.3593, 0.7925], ["O", 0.2097, 0.9849, 0.6625], ["Mg", 0.4777, 0.8165, 0.9425], ["Al", 0.3266, 0.1537, 0.6814], ["O", 0.7991, 0.2667, 0.6644], ["N", 0.3372, 0.1662, 0.9651], ["O", 0.0124, 0.7952, 0.845], ["Mg", 0.505, 0.3629, 0.636], ["Mg", 0.2377, 0.5424, 0.739], ["N", 0.6794, 0.3714, 0.6138], ["Mg", 0.0908, 0.6914, 0.7604], ["Mg", 0.0214, 0.1035, 0.7439], ["N", 0.702, 0.4046, 0.7041], ["O", 0.753, 0.7355, 0.8199], ["O", 0.5264, 0.2444, 0.8178], ["O", 0.6586, 0.8327, 0.6114], ["Mg", 0.862, 0.5327, 0.6325], ["O", 0.6812, 0.3383, 0.965], ["N", 0.8776, 0.6449, 0.7722], ["O", 0.4836, 0.4881, 0.9667], ["Mg", 0.267, 0.0079, 0.743], ["Mg", 0.8831, 0.8113, 0.745], ["Mg", 0.2869, 0.6077, 0.8081], ["O", 0.1767, 0.8365, 0.9647], ["N", 0.2837, 0.2914, 0.6702], ["Mg", 0.1103, 0.2337, 0.8411], ["Al", 0.372, 0.8818, 0.7807], ["Mg", 0.6758, 0.3178, 0.85], ["Mg", 0.9495, 0.3015, 0.9521], ["O", 0.1161, 0.3974, 0.8142], ["Mg", 0.5386, 0.8762, 0.6409], ["N", 0.9943, 0.0026, 0.9611], ["Mg", 0.4287, 0.7538, 0.8815], ["Mg", 0.0196, 0.3656, 0.6352], ["Mg", 0.6426, 0.576, 0.7901], ["O", 0.5975, 0.4523, 0.8609], ["Mg", 0.3437, 0.0137, 0.9442], ["O", 0.2321, 0.2116, 0.8097], ["O", 0.3807, 0.2003, 0.719], ["Mg", 0.1942, 0.6755, 0.6647], ["N", 0.4855, 0.1839, 0.6595], ["Mg", 0.8531, 0.4567, 0.7945], ["N", 0.5465, 0.9291, 0.7996], ["O", 0.8062, 0.7396, 0.8829], ["Mg", 0.1743, 0.1826, 0.9505], ["O", 0.8419, 0.1788, 0.6121], ["O", 0.1951, 0.8613, 0.6129], ["O", 0.063, 0.3646, 0.87], ["O", 0.042, 0.5227, 0.7328], ["O", 0.1563, 0.9571, 0.9053], ["N", 0.0124, 0.0082, 0.6161], ["O", 0.4874, 0.5005, 0.6095], ["Mg", 0.6719, 0.954, 0.763], ["Mg", 0.9467, 0.3198, 0.7473], ["O", 0.732, 0.9517, 0.6633], ["Mg", 0.3611, 0.3511, 0.7424], ["O", 0.4364, 0.9015, 0.908], ["Mg", 0.8202, 0.5154, 0.9398], ["Mg", 0.6183, 0.1106, 0.9102], ["Mg", 0.1057, 0.8497, 0.6958], ["Mg", 0.1249, 0.3035, 0.693], ["Mg", 0.7797, 0.6141, 0.686], ["Mg", 0.1409, 0.1189, 0.8901], ["Mg", 0.9519, 0.4718, 0.6925], ["Al", 0.3566, 0.0341, 0.6332], ["O", 0.0041, 0.6553, 0.918], ["Mg", 0.5796, 0.7609, 0.8185], ["O", 0.8222, 0.1579, 0.9224], ["N", 0.1229, 0.4644, 0.6714], ["O", 0.1591, 0.3386, 0.6113], ["O", 0.4699, 0.1704, 0.9111], ["Mg", 0.6521, 0.6468, 0.9482], ["O", 0.314, 0.6596, 0.9636], ["Mg", 0.2544, 0.4226, 0.8872]]}, "structure_after_r2scan": {"lattice_angstrom": [[9.228, 5.328, 0.0], [-9.228, 5.328, 0.0], [0.0, 0.0, 47.484]], "sites_fractional": [["Si", 0.0012, 0.4999, 0.5772], ["Si", 0.1749, 0.8407, 0.578], ["Si", 0.0057, 0.0012, 0.5805], ["Si", 0.1647, 0.3325, 0.5774], ["Si", 0.3348, 0.667, 0.5695], ["Si", 0.3369, 0.1685, 0.5764], ["Si", 0.4987, 0.4972, 0.5761], ["Si", 0.6671, 0.8317, 0.5764], ["Si", 0.5014, 0.0015, 0.5792], ["Si", 0.6715, 0.3431, 0.5792], ["Si", 0.8401, 0.671, 0.577], ["Si", 0.8355, 0.1689, 0.5771], ["C", 0.1685, 0.6694, 0.5645], ["C", 0.3378, 0.0025, 0.5637], ["C", 0.1689, 0.1681, 0.5644], ["C", 0.3323, 0.4992, 0.5633], ["C", 0.5022, 0.835, 0.5639], ["C", 0.5017, 0.334, 0.5634], ["C", 0.6688, 0.6664, 0.564], ["C", 0.8355, 0.0001, 0.565], ["C", 0.6683, 0.1692, 0.5651], ["C", 0.8385, 0.5048, 0.5637], ["C", 0.006, 0.8367, 0.5646], ["C", 0.001, 0.3345, 0.5636], ["Si", 0.1659, 0.6671, 0.5235], ["Si", 0.3343, 0.0011, 0.5243], ["Si", 0.1662, 0.1661, 0.5246], ["Si", 0.3327, 0.4989, 0.5232], ["Si", 0.5009, 0.8345, 0.5234], ["Si", 0.5008, 0.3331, 0.5242], ["Si", 0.6678, 0.6664, 0.5242], ["Si", 0.8344, 0.0, 0.5248], ["Si", 0.6665, 0.1675, 0.5251], ["Si", 0.8338, 0.5002, 0.5244], ["Si", 0.0014, 0.8347, 0.5247], ["Si", 0.9992, 0.3328, 0.5242], ["C", 0.1667, 0.5, 0.511], ["C", 0.3333, 0.8333, 0.511], ["C", 0.1667, 1.0, 0.511], ["C", 0.3333, 0.3333, 0.511], ["C", 0.5, 0.6667, 0.511], ["C", 0.5, 0.1667, 0.511], ["C", 0.6667, 0.5, 0.511], ["C", 0.8333, 0.8333, 0.511], ["C", 0.6667, 1.0, 0.511], ["C", 0.8333, 0.3333, 0.511], ["C", 0.0, 0.6667, 0.511], ["C", 0.0, 0.1667, 0.511], ["Si", 0.1667, 0.5, 0.4711], ["Si", 0.3333, 0.8333, 0.4711], ["Si", 0.1667, 1.0, 0.4711], ["Si", 0.3333, 0.3333, 0.4711], ["Si", 0.5, 0.6667, 0.4711], ["Si", 0.5, 0.1667, 0.4711], ["Si", 0.6667, 0.5, 0.4711], ["Si", 0.8333, 0.8333, 0.4711], ["Si", 0.6667, 1.0, 0.4711], ["Si", 0.8333, 0.3333, 0.4711], ["Si", 0.0, 0.6667, 0.4711], ["Si", 0.0, 0.1667, 0.4711], ["C", 0.1667, 0.6667, 0.4578], ["C", 0.3333, 0.0, 0.4578], ["C", 0.1667, 0.1667, 0.4578], ["C", 0.3333, 0.5, 0.4578], ["C", 0.5, 0.8333, 0.4578], ["C", 0.5, 0.3333, 0.4578], ["C", 0.6667, 0.6667, 0.4578], ["C", 0.8333, 0.0, 0.4578], ["C", 0.6667, 0.1667, 0.4578], ["C", 0.8333, 0.5, 0.4578], ["C", 0.0, 0.8333, 0.4578], ["C", 0.0, 0.3333, 0.4578], ["Si", 0.1667, 0.6667, 0.418], ["Si", 0.3333, 0.0, 0.418], ["Si", 0.1667, 0.1667, 0.418], ["Si", 0.3333, 0.5, 0.418], ["Si", 0.5, 0.8333, 0.418], ["Si", 0.5, 0.3333, 0.418], ["Si", 0.6667, 0.6667, 0.418], ["Si", 0.8333, 0.0, 0.418], ["Si", 0.6667, 0.1667, 0.418], ["Si", 0.8333, 0.5, 0.418], ["Si", 0.0, 0.8333, 0.418], ["Si", 0.0, 0.3333, 0.418], ["C", 1.0, 0.5, 0.4049], ["C", 0.1667, 0.8333, 0.4049], ["C", 0.0, 0.0, 0.4049], ["C", 0.1667, 0.3333, 0.4049], ["C", 0.3333, 0.6667, 0.4049], ["C", 0.3333, 0.1667, 0.4049], ["C", 0.5, 0.5, 0.4049], ["C", 0.6667, 0.8333, 0.4049], ["C", 0.5, 1.0, 0.4049], ["C", 0.6667, 0.3333, 0.4049], ["C", 0.8333, 0.6667, 0.4049], ["C", 0.8333, 0.1667, 0.4049], ["Si", 1.0, 0.5, 0.365], ["Si", 0.1667, 0.8333, 0.365], ["Si", 0.0, 0.0, 0.365], ["Si", 0.1667, 0.3333, 0.365], ["Si", 0.3333, 0.6667, 0.365], ["Si", 0.3333, 0.1667, 0.365], ["Si", 0.5, 0.5, 0.365], ["Si", 0.6667, 0.8333, 0.365], ["Si", 0.5, 1.0, 0.365], ["Si", 0.6667, 0.3333, 0.365], ["Si", 0.8333, 0.6667, 0.365], ["Si", 0.8333, 0.1667, 0.365], ["C", 0.1667, 0.6667, 0.3517], ["C", 0.3333, 0.0, 0.3517], ["C", 0.1667, 0.1667, 0.3517], ["C", 0.3333, 0.5, 0.3517], ["C", 0.5, 0.8333, 0.3517], ["C", 0.5, 0.3333, 0.3517], ["C", 0.6667, 0.6667, 0.3517], ["C", 0.8333, 0.0, 0.3517], ["C", 0.6667, 0.1667, 0.3517], ["C", 0.8333, 0.5, 0.3517], ["C", 0.0, 0.8333, 0.3517], ["C", 0.0, 0.3333, 0.3517], ["H", 0.1667, 0.6667, 0.3292], ["H", 0.3333, 0.0, 0.3292], ["H", 0.1667, 0.1667, 0.3292], ["H", 0.3333, 0.5, 0.3292], ["H", 0.5, 0.8333, 0.3292], ["H", 0.5, 0.3333, 0.3292], ["H", 0.6667, 0.6667, 0.3292], ["H", 0.8333, 0.0, 0.3292], ["H", 0.6667, 0.1667, 0.3292], ["H", 0.8333, 0.5, 0.3292], ["H", 0.0, 0.8333, 0.3292], ["H", 0.0, 0.3333, 0.3292], ["Si", 0.9907, 0.4953, 0.0006], ["Si", 0.1666, 0.8333, 0.0001], ["Si", 0.9996, 0.9991, 0.9973], ["Si", 0.1619, 0.3329, 0.9989], ["Si", 0.3273, 0.6612, 0.9994], ["Si", 0.3321, 0.1647, 0.9999], ["Si", 0.4957, 0.4953, 0.0012], ["Si", 0.6582, 0.8251, 0.997], ["Si", 0.4953, 0.9954, 0.9992], ["Si", 0.6693, 0.3343, 0.9999], ["Si", 0.833, 0.6667, 0.9978], ["Si", 0.8293, 0.162, 0.0085], ["C", 0.1618, 0.6624, 0.0125], ["C", 0.3323, 0.9971, 0.0136], ["C", 0.1632, 0.1661, 0.0129], ["C", 0.3296, 0.4981, 0.0133], ["C", 0.4953, 0.8291, 0.0123], ["C", 0.5009, 0.3315, 0.0137], ["C", 0.6643, 0.6647, 0.0126], ["C", 0.8286, 0.9938, 0.012], ["C", 0.6623, 0.1631, 0.0131], ["C", 0.8309, 0.4997, 0.0138], ["C", 0.9999, 0.8337, 0.0125], ["C", 0.9954, 0.3314, 0.0141], ["Si", 0.1657, 0.6663, 0.0527], ["Si", 0.3326, 0.999, 0.0529], ["Si", 0.1663, 0.1663, 0.0523], ["Si", 0.333, 0.4997, 0.0528], ["Si", 0.4985, 0.8315, 0.0523], ["Si", 0.5006, 0.3336, 0.0529], ["Si", 0.6662, 0.6663, 0.0522], ["Si", 0.8327, 0.9981, 0.0532], ["Si", 0.665, 0.1661, 0.0538], ["Si", 0.8326, 0.5009, 0.0529], ["Si", 0.0006, 0.8339, 0.0522], ["Si", 0.9999, 0.3334, 0.0541], ["C", 0.1667, 0.5, 0.0662], ["C", 0.3333, 0.8333, 0.0662], ["C", 0.1667, 1.0, 0.0662], ["C", 0.3333, 0.3333, 0.0662], ["C", 0.5, 0.6667, 0.0662], ["C", 0.5, 0.1667, 0.0662], ["C", 0.6667, 0.5, 0.0662], ["C", 0.8333, 0.8333, 0.0662], ["C", 0.6667, 1.0, 0.0662], ["C", 0.8333, 0.3333, 0.0662], ["C", 0.0, 0.6667, 0.0662], ["C", 0.0, 0.1667, 0.0662], ["Si", 0.1667, 0.5, 0.1061], ["Si", 0.3333, 0.8333, 0.1061], ["Si", 0.1667, 1.0, 0.1061], ["Si", 0.3333, 0.3333, 0.1061], ["Si", 0.5, 0.6667, 0.1061], ["Si", 0.5, 0.1667, 0.1061], ["Si", 0.6667, 0.5, 0.1061], ["Si", 0.8333, 0.8333, 0.1061], ["Si", 0.6667, 1.0, 0.1061], ["Si", 0.8333, 0.3333, 0.1061], ["Si", 0.0, 0.6667, 0.1061], ["Si", 0.0, 0.1667, 0.1061], ["C", 0.1667, 0.6667, 0.1193], ["C", 0.3333, 0.0, 0.1193], ["C", 0.1667, 0.1667, 0.1193], ["C", 0.3333, 0.5, 0.1193], ["C", 0.5, 0.8333, 0.1193], ["C", 0.5, 0.3333, 0.1193], ["C", 0.6667, 0.6667, 0.1193], ["C", 0.8333, 0.0, 0.1193], ["C", 0.6667, 0.1667, 0.1193], ["C", 0.8333, 0.5, 0.1193], ["C", 0.0, 0.8333, 0.1193], ["C", 0.0, 0.3333, 0.1193], ["Si", 0.1667, 0.6667, 0.1591], ["Si", 0.3333, 0.0, 0.1591], ["Si", 0.1667, 0.1667, 0.1591], ["Si", 0.3333, 0.5, 0.1591], ["Si", 0.5, 0.8333, 0.1591], ["Si", 0.5, 0.3333, 0.1591], ["Si", 0.6667, 0.6667, 0.1591], ["Si", 0.8333, 0.0, 0.1591], ["Si", 0.6667, 0.1667, 0.1591], ["Si", 0.8333, 0.5, 0.1591], ["Si", 0.0, 0.8333, 0.1591], ["Si", 0.0, 0.3333, 0.1591], ["C", 1.0, 0.5, 0.1722], ["C", 0.1667, 0.8333, 0.1722], ["C", 0.0, 0.0, 0.1722], ["C", 0.1667, 0.3333, 0.1722], ["C", 0.3333, 0.6667, 0.1722], ["C", 0.3333, 0.1667, 0.1722], ["C", 0.5, 0.5, 0.1722], ["C", 0.6667, 0.8333, 0.1722], ["C", 0.5, 1.0, 0.1722], ["C", 0.6667, 0.3333, 0.1722], ["C", 0.8333, 0.6667, 0.1722], ["C", 0.8333, 0.1667, 0.1722], ["Si", 1.0, 0.5, 0.2121], ["Si", 0.1667, 0.8333, 0.2121], ["Si", 0.0, 0.0, 0.2121], ["Si", 0.1667, 0.3333, 0.2121], ["Si", 0.3333, 0.6667, 0.2121], ["Si", 0.3333, 0.1667, 0.2121], ["Si", 0.5, 0.5, 0.2121], ["Si", 0.6667, 0.8333, 0.2121], ["Si", 0.5, 1.0, 0.2121], ["Si", 0.6667, 0.3333, 0.2121], ["Si", 0.8333, 0.6667, 0.2121], ["Si", 0.8333, 0.1667, 0.2121], ["C", 0.1667, 0.6667, 0.2254], ["C", 0.3333, 0.0, 0.2254], ["C", 0.1667, 0.1667, 0.2254], ["C", 0.3333, 0.5, 0.2254], ["C", 0.5, 0.8333, 0.2254], ["C", 0.5, 0.3333, 0.2254], ["C", 0.6667, 0.6667, 0.2254], ["C", 0.8333, 0.0, 0.2254], ["C", 0.6667, 0.1667, 0.2254], ["C", 0.8333, 0.5, 0.2254], ["C", 0.0, 0.8333, 0.2254], ["C", 0.0, 0.3333, 0.2254], ["H", 0.1667, 0.6667, 0.2479], ["H", 0.3333, 0.0, 0.2479], ["H", 0.1667, 0.1667, 0.2479], ["H", 0.3333, 0.5, 0.2479], ["H", 0.5, 0.8333, 0.2479], ["H", 0.5, 0.3333, 0.2479], ["H", 0.6667, 0.6667, 0.2479], ["H", 0.8333, 0.0, 0.2479], ["H", 0.6667, 0.1667, 0.2479], ["H", 0.8333, 0.5, 0.2479], ["H", 0.0, 0.8333, 0.2479], ["H", 0.0, 0.3333, 0.2479], ["Mg", 0.1366, 0.6478, 0.9464], ["N", 0.1642, 0.2991, 0.7555], ["Mg", 0.5129, 0.3211, 0.9487], ["O", 0.2721, 0.8368, 0.7158], ["Mg", 0.5972, 0.1313, 0.7903], ["Mg", 0.0309, 0.836, 0.6359], ["O", 0.96, 0.0492, 0.8658], ["O", 0.2395, 0.2597, 0.9144], ["Mg", 0.4313, 0.3423, 0.8322], ["O", 0.3539, 0.9494, 0.849], ["Al", 0.046, 0.4462, 0.8424], ["Mg", 0.5512, 0.9675, 0.8428], ["Mg", 0.3312, 0.4833, 0.9431], ["O", 0.2145, 0.6167, 0.8427], ["Mg", 0.5062, 0.4038, 0.6951], ["O", 0.9428, 0.1656, 0.715], ["Mg", 0.6552, 0.6497, 0.6275], ["O", 0.6813, 0.1325, 0.8687], ["Mg", 0.1832, 0.1868, 0.632], ["N", 0.838, 0.6678, 0.9627], ["Mg", 0.3366, 0.9695, 0.8885], ["Mg", 0.3505, 0.514, 0.6709], ["Al", 0.6367, 0.2246, 0.682], ["Mg", 0.8202, 0.9901, 0.9456], ["Mg", 0.5783, 0.1791, 0.7349], ["Mg", 0.965, 0.7762, 0.8041], ["Mg", 0.1884, 0.7773, 0.8336], ["N", 0.4963, 0.9931, 0.6151], ["O", 0.7406, 0.7032, 0.7154], ["O", 0.9793, 0.4807, 0.9658], ["O", 0.5888, 0.0594, 0.7033], ["O", 0.4943, 0.9917, 0.9647], ["O", 0.8455, 0.6813, 0.6121], ["N", 0.5923, 0.5597, 0.6649], ["O", 0.5633, 0.4583, 0.7534], ["Mg", 0.8064, 0.5904, 0.8485], ["O", 0.0703, 0.9287, 0.7285], ["O", 0.2848, 0.2513, 0.8629], ["Mg", 0.0028, 0.7469, 0.8878], ["O", 0.3378, 0.1636, 0.6116], ["Mg", 0.6285, 0.7509, 0.686], ["O", 0.3839, 0.4896, 0.7154], ["N", 0.8748, 0.4418, 0.8355], ["N", 0.4245, 0.5011, 0.8046], ["N", 0.7543, 0.2704, 0.7641], ["Mg", 0.8751, 0.1677, 0.8808], ["Al", 0.4447, 0.8602, 0.7053], ["N", 0.6504, 0.8206, 0.961], ["N", 0.1481, 0.342, 0.9638], ["Mg", 0.4436, 0.3034, 0.8937], ["Mg", 0.8332, 0.9951, 0.6286], ["Mg", 0.7516, 0.4596, 0.7439], ["O", 0.5486, 0.811, 0.7291], ["O", 0.8486, 0.9309, 0.7642], ["N", 0.9804, 0.6567, 0.6685], ["O", 0.2759, 0.6619, 0.77], ["O", 0.0085, 0.5037, 0.6115], ["Mg", 0.6707, 0.1862, 0.6289], ["O", 0.5995, 0.8179, 0.8562], ["Mg", 0.8076, 0.8519, 0.8566], ["Mg", 0.7809, 0.0839, 0.69], ["N", 0.4217, 0.57, 0.9043], ["Mg", 0.6079, 0.5773, 0.8891], ["N", 0.4133, 0.7461, 0.6731], ["N", 0.1984, 0.8555, 0.7914], ["O", 0.6232, 0.4637, 0.92], ["Mg", 0.5577, 0.6286, 0.7363], ["O", 0.448, 0.0232, 0.7604], ["Mg", 0.3108, 0.0541, 0.8155], ["Mg", 0.0122, 0.8361, 0.9451], ["Al", 0.2308, 0.3297, 0.792], ["O", 0.2087, 0.968, 0.6625], ["Mg", 0.4801, 0.8212, 0.9451], ["Al", 0.3246, 0.1371, 0.6808], ["O", 0.7948, 0.2455, 0.6647], ["N", 0.337, 0.1644, 0.9652], ["O", 0.0123, 0.7684, 0.8454], ["Mg", 0.5042, 0.3524, 0.6358], ["Mg", 0.2336, 0.5176, 0.7382], ["N", 0.6795, 0.3637, 0.6141], ["Mg", 0.0891, 0.6667, 0.7599], ["Mg", 0.0182, 0.0786, 0.7434], ["N", 0.6995, 0.3831, 0.7042], ["O", 0.7515, 0.7089, 0.8201], ["O", 0.521, 0.2145, 0.8177], ["O", 0.6567, 0.8237, 0.6113], ["Mg", 0.8622, 0.5256, 0.6322], ["O", 0.6823, 0.3321, 0.9657], ["N", 0.8761, 0.619, 0.7725], ["O", 0.4871, 0.4867, 0.9666], ["Mg", 0.266, 0.9834, 0.7422], ["Mg", 0.8804, 0.7864, 0.7455], ["Mg", 0.2834, 0.5787, 0.8073], ["O", 0.176, 0.8315, 0.9647], ["N", 0.2827, 0.2756, 0.6701], ["Mg", 0.1054, 0.2055, 0.8405], ["Al", 0.3689, 0.8539, 0.7803], ["Mg", 0.6712, 0.2917, 0.8492], ["Mg", 0.9678, 0.3127, 0.9467], ["O", 0.1113, 0.3675, 0.8138], ["Mg", 0.5364, 0.863, 0.6408], ["N", 0.994, 0.0008, 0.9615], ["Mg", 0.4378, 0.7341, 0.883], ["Mg", 0.0166, 0.3541, 0.6348], ["Mg", 0.6396, 0.5478, 0.7903], ["O", 0.5945, 0.4259, 0.8607], ["Mg", 0.3424, 0.0116, 0.9445], ["O", 0.2262, 0.1816, 0.8094], ["O", 0.3766, 0.1761, 0.7185], ["Mg", 0.191, 0.6569, 0.6655], ["N", 0.484, 0.1696, 0.6591], ["Mg", 0.8526, 0.43, 0.7939], ["N", 0.542, 0.9005, 0.7996], ["O", 0.8063, 0.7159, 0.8833], ["Mg", 0.1739, 0.1789, 0.9507], ["O", 0.8403, 0.1712, 0.6122], ["O", 0.1938, 0.8551, 0.6125], ["O", 0.0575, 0.3387, 0.8696], ["O", 0.037, 0.4973, 0.7327], ["O", 0.1492, 0.9293, 0.9066], ["N", 0.0113, 0.001, 0.6163], ["O", 0.486, 0.4936, 0.6098], ["Mg", 0.6681, 0.929, 0.7627], ["Mg", 0.9439, 0.2948, 0.7469], ["O", 0.7297, 0.9307, 0.6635], ["Mg", 0.3586, 0.3275, 0.7419], ["O", 0.4423, 0.8838, 0.9083], ["Mg", 0.8194, 0.5048, 0.9396], ["Mg", 0.616, 0.0972, 0.9093], ["Mg", 0.1042, 0.8316, 0.6954], ["Mg", 0.1227, 0.2841, 0.6928], ["Mg", 0.7784, 0.5945, 0.6862], ["Mg", 0.135, 0.0913, 0.8897], ["Mg", 0.946, 0.4491, 0.6924], ["Al", 0.3539, 0.0218, 0.6325], ["O", 0.0027, 0.6159, 0.9161], ["Mg", 0.5755, 0.7322, 0.8186], ["O", 0.8226, 0.1497, 0.923], ["N", 0.1194, 0.4455, 0.6717], ["O", 0.1604, 0.3334, 0.6114], ["O", 0.4616, 0.147, 0.9108], ["Mg", 0.6538, 0.6407, 0.9467], ["O", 0.3158, 0.6565, 0.9638], ["Mg", 0.2493, 0.3987, 0.8863]]}, "definitions": "The barrier for holes is the channel's valence edge less the insulator's, and that for electrons is the insulator's conduction edge less the channel's. By our own rule, the glass's valence edge passes over one filled level for every 20 anions, which in oxides usually puts it 0.2 to 0.7 eV under the highest, and with nitrogen can put it further. Its conduction edge passes over up to as many empty levels that are spread over fewer than ten atoms.", "run_times": ["r²SCAN and HSE06 on the channel's crystal (8 atoms): 8 s on 16 vCPUs (Intel Xeon).", "melt, quench and vibrations of the glass with PET-MAD, 6 runs (134 atoms): 2,423 to 3,754 s each on 4 vCPUs (AMD EPYC).", "r²SCAN relaxation of the glass in the DFT code, 6 runs (134 atoms): 87 to 410 s each on 16 vCPUs (AMD EPYC, Intel Xeon).", "levels of the glass in the DFT code, once with HSE06 and twice with dielectric-dependent PBE0, 6 runs (134 atoms): 438 to 1,055 s each on 16 vCPUs (Intel Xeon).", "melt and quench of the insulator on the channel with PET-MAD, 10 runs (312 atoms): 592 to 1,809 s each on 16 vCPUs (AMD EPYC, Intel Xeon).", "r²SCAN relaxation of the stack in the DFT code, 10 runs (408 atoms): 209 to 446 s each on 16 vCPUs (AMD EPYC, Intel Xeon)."]}